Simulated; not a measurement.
{"formula": "SrNi4B", "space_group": "P6/mmm", "property": "Bader charges", "method": {"name": "r²SCAN, with Bader's analysis of the density", "program": "our DFT code", "known_error": "In our tests on over 100 crystals, our DFT code's and VASP's mean charges of an element differed by 0.01 e in the median, and by about 0.3 e at most, in perchlorates, where our DFT code's match a calculation with all the electrons."}, "notes": ["A Bader charge is not an oxidation state: in a salt it's usually smaller, and in an alloy it also counts how the atoms share the space.", "Our own script averages the atoms' charges, and gives any maximum of the density on a bond between two like atoms of a non-metal or metalloid to those atoms.", "Electrons between the atoms, as in an electride, count as an atom's unless the density has a maximum there."], "structure": {"cell": {"a": 5.135, "c": 6.776}, "sites": [["Sr", "1a", 0, 0, 0], ["Sr", "1b", 0, 0, 0.5], ["Ni", "2c", "1/3", "2/3", 0], ["Ni", "6i", 0.5, 0, 0.2969], ["B", "2d", "1/3", "2/3", 0.5]], "relaxed_in": "r²SCAN", "starting_structure": "a calculated one from the Alexandria database"}, "values": {"mean_charges_e": {"Sr": 1.28, "Ni": -0.24, "B": -0.32}, "mean_basin_volumes_Å3": {"Sr": 15.8, "Ni": 13.4, "B": 8.0}}, "ground_state": {"method": "r²SCAN", "program": "our DFT code", "energy_above_hull_meV_per_atom": 33, "magnetic_order": "none"}, "run_times": {"this_property": ["Our DFT code, r²SCAN single point with Bader charges (12 atoms, 800 k-points): 42 s on 4 vCPUs (AMD EPYC)."]}}